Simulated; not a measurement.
{"formula": "C4H8AgNO3S2", "space_group": "P2_1/c", "property": "Bader charges", "method": {"name": "r²SCAN+rVV10, with Bader's analysis of the density", "program": "our DFT code", "known_error": "In our tests on over 100 crystals, our DFT code's and VASP's mean charges of an element differed by 0.01 e in the median, and by about 0.3 e at most, in perchlorates, where our DFT code's match a calculation with all the electrons."}, "notes": ["Sites are numbered by element in the order of the structure's list, and are given only where an element's atoms differ by 0.05 e or more.", "A Bader charge is not an oxidation state: in a salt it's usually smaller, and in an alloy it also counts how the atoms share the space.", "Our own script averages the atoms' charges, and gives any maximum of the density on a bond between two like atoms of a non-metal or metalloid to those atoms.", "The remaining notes are on the crystal's structure and ground state.", "r²SCAN+rVV10 puts Cu's and Ag's filled d levels too high, so such a compound's gap is typically 0.6 to 1.1 eV too narrow, and can close."], "structure": {"cell": {"a": 6.729, "b": 7.774, "c": 17.143, "beta": 113.03}, "sites": [["Ag", "4e", 0.2166, 0.0128, 0.0027], ["C", "4e", 0.0162, 0.1716, 0.3552], ["C", "4e", 0.1448, 0.6327, 0.1053], ["C", "4e", 0.1774, 0.5093, 0.6985], ["C", "4e", 0.3655, 0.7112, 0.1537], ["O", "4e", 0.1857, 0.7168, 0.8738], ["O", "4e", 0.4678, 0.7168, 0.4867], ["O", "4e", 0.4916, 0.1643, 0.6209], ["N", "4e", 0.3864, 0.7201, 0.9124], ["H", "4e", 0.0457, 0.6286, 0.2108], ["H", "4e", 0.0822, 0.6746, 0.0389], ["H", "4e", 0.1702, 0.108, 0.3897], ["H", "4e", 0.1544, 0.1298, 0.1963], ["H", "4e", 0.1655, 0.493, 0.1059], ["H", "4e", 0.2443, 0.556, 0.7639], ["H", "4e", 0.428, 0.6729, 0.2204], ["H", "4e", 0.4795, 0.6721, 0.1263], ["S", "4e", 0.0861, 0.1027, 0.8552], ["S", "4e", 0.3714, 0.5553, 0.6529]], "relaxed_in": "r²SCAN+rVV10", "starting_structure": "a measured one from the Crystallography Open Database"}, "values": {"mean_charges_e": {"Ag": 0.48, "C": -0.1, "O": -0.58, "N": 0.87, "H": 0.09, "S": 0.06}, "charges_of_unlike_sites_e": {"C1": -0.1, "C2": 0.04, "C3": -0.24, "C4": -0.1, "O1": -0.57, "O2": -0.61, "O3": -0.56, "H1": 0.06, "H2": 0.03, "H3": 0.08, "H4": 0.12, "H5": 0.07, "H6": 0.16, "H7": 0.07, "H8": 0.09}, "mean_basin_volumes_Å3": {"Ag": 21.0, "C": 8.9, "O": 15.8, "N": 5.9, "H": 6.1, "S": 21.4}}, "ground_state": {"method": "r²SCAN+rVV10", "program": "our DFT code", "energy_above_hull_meV_per_atom": 391, "magnetic_order": "none"}, "notes_on_the_results": {"notes": ["The basins leave out 2% of the cell, where the density is under 0.001 electrons per bohr³."]}, "run_times": {"this_property": ["Our DFT code, r²SCAN+rVV10 single point with Bader charges (76 atoms, 48 k-points): 54 s on 16 vCPUs (AMD EPYC)."]}}